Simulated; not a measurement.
{"formula": "RbICl6", "space_group": "C2/c", "property": "band gap under pressure", "method": {"name": "r²SCAN+rVV10, from cells of slightly less and more volume with the shape and atoms relaxed, at 0 K", "program": "dft", "known_error": "In our tests of r²SCAN on nine mostly stiff crystals without moments, the gap's dE/d ln V was on average 1.0 eV from the measured one and its dE/dP 7 meV per GPa, though a soft crystal's error per GPa can be many times that."}, "notes": ["The slopes leave out spin–orbit coupling, which can change them.", "The remaining notes are on the crystal's structure and ground state.", "The gap of a halide in r²SCAN+rVV10 is typically 25 to 35% too narrow, by our tests.", "With spin–orbit coupling a gap in r²SCAN+rVV10 is usually too narrow, so it needn't be nearer the real one than the gap without."], "caution": "Some of these results are doubtful; see the notes after them.", "structure": {"cell": {"a": 12.099, "b": 6.262, "c": 12.121, "beta": 100.91}, "sites": [["Rb", "4e", 0, 0.0928, 0.25], ["I", "4c", 0.25, 0.25, 0], ["Cl", "8f", 0.0717, 0.3985, 0.8877], ["Cl", "8f", 0.1433, 0.075, 0.5348], ["Cl", "8f", 0.2096, 0.4169, 0.175]], "relaxed_in": "r²SCAN+rVV10", "starting_structure": "a guess, made by putting other elements into another crystal's structure, and relaxing or resizing it with learned potentials"}, "values": {"gap_slope_with_pressure_meV_per_GPa": -89.3, "gap_slope_with_log_volume_eV": 1.34, "least_direct_gap_slope_with_log_volume_eV": 0.84, "hydrostatic_bulk_modulus_GPa": 15.0}, "ground_state": {"method": "r²SCAN+rVV10", "program": "dft", "energy_above_hull_meV_per_atom": 0, "band_gap_eV": 2.38, "band_gap_with_spin_orbit_eV": 2.1, "magnetic_order": "none"}, "notes_on_the_results": {"notes": ["With 2% less and more volume (steps of 0.02 in ln V), and the shape and atoms relaxed, the pressure changes by +0.32 and −0.28 GPa, which is a bulk modulus of 15.0 GPa. Each 1% of volume changes a by 0.30%, b by 0.43% and c by 0.28%, and the angles too.", "The r²SCAN+rVV10 gap changes by −27 meV when squeezed and by +26 meV when stretched, so dE/d ln V is 1.34 eV and dE/dP is −89.3 meV per GPa.", "The least direct gap changes by −18 meV when squeezed and by +16 meV when stretched, so its dE/d ln V is 0.84 eV and its dE/dP is −56.0 meV per GPa.", "A slope of under 1 eV in the volume is within the method's error, so even its sign is unsure.", "The remaining notes are on the crystal's structure and ground state.", "Learned potentials relaxed some other structures of this formula and put them higher, and DFT didn't calculate them, so one may still be lower."]}, "run_times": {"this_property": ["r²SCAN+rVV10 relaxation in a fixed cell, 9 runs (16 atoms, 80 k-points): from 11 s (1 step) to 28 s (3 steps) on 16 vCPUs (Intel Xeon), summing to 2.6 min.", "r²SCAN+rVV10 single point with band energies, 3 runs (16 atoms, 24 k-points, bands at 32 k-points): 10 to 13 s each on 16 vCPUs, summing to 36 s.", "Together these used 52 vCPU-minutes."]}}